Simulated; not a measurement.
{"formula": "ScVFe", "space_group": "Imma", "property": "optical response and colour of a metal", "method": {"name": "r²SCAN", "program": "dft", "known_error": "In our tests on 21 metals, its reflectance near 633 nm missed the measured one by 4 percentage points in the median, but by 19 to 28 in copper, TiN and AuAl₂, and in an earlier test by 38 in VN."}, "notes": ["The spectrum is that of independent particles, without local fields or spin–orbit coupling. The free electrons' damping isn't calculated, but taken as 0.1 eV. The transitions between bands are smeared by 0.1 eV, and their lifetimes, which would smooth peaks and dips, are left out.", "A reflectance is a flat surface's at normal incidence, and the colour is that of its mirror reflection in daylight. They and ε are means over polarisations. The film is free-standing and has that mean ε, and the sunlight is AM1.5G. The sphere is far smaller than the wavelength, and a value for a range is a mean over photon energy. The dip is the lowest clear local minimum from 390 to 750 nm, and its place is only rough.", "These are the figures of the magnetic order that is given, and can change much with that order. The plasma energy and colour can be far off if the moments are false.", "The lowest plasmon is taken as the first energy at which ε₁ rises through zero with an ε₂ under 2, or under 5 if that zero is sharp. The strongest peak of energy loss can lie far higher. Over 8 eV ε₁ often grazes zero, so the plasmon can be many eV wide, and another zero could have counted. Its energy hasn't been tested against measurement.", "The remaining notes are on the crystal's structure and ground state.", "r²SCAN puts the magnetic metals Cr, Fe and Co too low in energy beside many of their compounds, so one that has been made can seem unstable, most of all where that element is among its competing phases.", "r²SCAN can give a metal moments that are too large, or that the real one lacks, and can choose the wrong order."], "values": {"unscreened_plasma_energy_of_free_electrons_eV": 2.87, "least_unscreened_plasma_energy_over_polarisations_eV": 2.64, "polarisation_of_plasmon_and_onset": "along a", "lowest_plasmon_eV": 15.45, "interband_onset_eV": null, "reflectance_percent": {"450 nm": 50, "550 nm": 57, "633 nm": 61, "650 nm": 62}, "permittivity_at_633_nm": {"ε1": -5.0, "ε2": 24}, "dip_in_reflectance": {"wavelength_nm": 460, "reflectance_percent": 50}, "interband_ε2": {"0.5 eV": 52, "0.75 eV": 47, "1 eV": 47, "1.25 eV": 39, "1.5 eV": 37, "2 eV": 23, "3 eV": 17, "5 eV": 7.7}, "plasmonic_quality_−ε1/ε2_at_633_nm": 0.21, "colour_CIELAB": {"L*": 80, "a*": 0, "b*": 7, "C*": 7}, "sunlight_absorbed_by_an_opaque_piece_percent": 40, "daylight_through_a_10_nm_film_percent": 22, "width_of_hyperbolic_range_eV": 0.0, "absorption_of_a_small_sphere_in_water_um2_per_um3": {"400 to 700 nm": 14, "700 to 1350 nm": 3.7}, "mean_interband_ε2_from_800_to_2500_nm": 44}, "structure": {"cell": {"a": 5.142, "b": 5.183, "c": 7.148}, "sites": [["Sc", "4e", 0, 0.25, 0.628], ["V", "4c", 0.25, 0.25, 0.25], ["Fe", "4a", 0, 0, 0]], "relaxed_in": "r²SCAN", "starting_structure": "a calculated one from the Alexandria database"}, "ground_state": {"method": "r²SCAN", "program": "dft", "energy_above_hull_meV_per_atom": 39, "magnetic_order": "ferrimagnetic"}, "notes_on_the_results": {"notes": ["The free electrons' plasma energy is 2.87 eV (3.0 along a, 3.0 along b and 2.6 along c). The plasmon is given for light polarised along a, where the crystal conducts best. That polarisation's ε₁ first rises through zero at 0.42 eV, but with an ε₂ of 65 that is too damped to count as a plasmon. The lowest zero that is sharp, or has little loss, is the plasmon at 15.45 eV.", "For light polarised along a, the ε₂ of the transitions between bands is already over 1 at 0.3 eV, the lowest energy that is looked at, so no onset is given. A clear window, in which it stays under 1 just above the plasmon, is looked for only where the plasmon lies under 5 eV.", "The absorption of a small sphere of it in water has no strong, clear peak between 0.5 and 5 eV, but rises to 68 μm² per μm³ by 5 eV. The sphere's plasmon needs ε₁ near −3.5 and a small ε₂.", "From 2.67 eV to 3.06 eV, ε₁ is negative for one polarisation and positive for another, and that is the widest of several such stretches. But to count as hyperbolic it has to be larger in size than ε₂ in both, and no such range is 0.05 eV wide. Within that stretch it comes nearest at 2.88 eV, where ε is −1.8 + 17i along a, −0.24 + 17i along b and 1.5 + 15i along c."]}, "run_times": {"this_property": ["r²SCAN single point with independent-particle optics (6 atoms, 10×10×10 k-mesh, 102 bands, k·p interpolation between the k-points, spin-polarised): 55 s on 16 vCPUs (AMD EPYC)."]}}